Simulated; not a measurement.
{"formula": "K4UPu3O12", "space_group": "Immm", "property": "effective masses", "method": {"name": "r²SCAN without spin–orbit coupling or phonons, as the bare bands' conductivity masses, averaged over each edge's carriers at 300 K", "program": "The DFT code and BoltzTraP2 26.3.1"}, "notes": ["A carrier's mass is the harmonic mean over directions.", "The distance to the next band is the least at one k-point, among the states within 0.1 eV of the edge.", "A density-of-states mass is that of one band with both spins which would hold as many carriers.", "The moments are held in their order, which a real crystal may have lost at 300 K. Another order, even of nearly the same energy, can halve or double a heavy mass.", "The calculated cell is nearly 4 copies of a smaller one. That folds the bands, so the next band can be the same one, brought from another wavevector.", "In reality an actinide's 5f bands are much changed by spin–orbit coupling and by correlation, which are left out, so the figures for any edge that is made of them are only a rough guide.", "The remaining notes are on the crystal's structure and ground state.", "A partly filled 5f shell has several states in r²SCAN, and a calculation can end in one that is up to 0.1 eV per atom above the lowest, with another gap and another ranking of the magnetic orders. An order of the 5f electrons can distort a crystal far more here than it really does: in our tests it strained a cubic one by 3.5%.", "r²SCAN puts the filled 5f levels of plutonium too high and the empty ones too low, so the real gap may be much wider than r²SCAN's, as it was by 1.5 to 2 eV in our tests of three dioxides.", "r²SCAN can choose the wrong magnetic order, or give one to a crystal that really has none."], "caution": "Some of these results are doubtful; see the notes after them.", "structure": {"cell": {"a": 8.581, "b": 8.588, "c": 8.589}, "sites": [["K", "8k", 0.25, 0.25, 0.25], ["U", "2a", 0, 0, 0], ["Pu", "2b", 0, 0.5, 0.5], ["Pu", "2c", 0.5, 0.5, 0], ["Pu", "2d", 0.5, 0, 0.5], ["O", "4e", 0.2421, 0, 0], ["O", "4f", 0.2506, 0.5, 0], ["O", "4g", 0, 0.248, 0], ["O", "4h", 0, 0.237, 0.5], ["O", "4i", 0, 0, 0.2365], ["O", "4j", 0.5, 0, 0.2295]], "relaxed_in": "r²SCAN", "starting_structure": "a calculated one from the Alexandria database"}, "values": {"electron_mass_mₑ": 2.7, "electron_masses_by_direction_mₑ": {"along c": 2.2, "along a": 2.7, "along b": 3.6}, "electron_density_of_states_mass_mₑ": 1.7, "effective_density_of_conduction_states_at_300_K_per_cm3": 5.4e+19, "distance_to_the_next_conduction_band_of_its_spin_eV": 0.18, "distance_to_the_conduction_bottom_of_the_other_spin_eV": 0.6, "hole_mass_mₑ": 4.0, "hole_masses_by_direction_mₑ": {"along b": 2.1, "along a": 6.2, "along c": 7.7}, "hole_density_of_states_mass_mₑ": 3.5, "effective_density_of_valence_states_at_300_K_per_cm3": 1.6e+20, "distance_to_the_next_valence_band_of_its_spin_eV": 0.1, "distance_to_the_valence_top_of_the_other_spin_eV": 1.35}, "ground_state": {"method": "r²SCAN", "program": "dft", "energy_above_hull_meV_per_atom": 39, "magnetic_order": "ferromagnetic"}, "notes_on_the_results": {"notes": ["The gap of these bands, 0.44 eV, is well under HSE06's, 2.18, so their edges may be other states than the real ones, or have other shapes.", "The remaining notes are on the crystal's structure and ground state.", "The crystal's relaxation began in space group Im-3m with 20 atoms in the primitive cell, and didn't keep that symmetry.", "The ground state's moments on plutonium are the spins alone, without the orbital moments that spin–orbit coupling brings. The real moments on plutonium, and their order, may be quite different, or they may vanish.", "The gap depends on the magnetic order: on the k-points of the final runs in r²SCAN, an order with opposed spins at +14.4 meV per Pu has a gap about 0.3 eV wider than the given order's."], "on_the_method": {"known_error": "We have no test on magnets or on bands as narrow as its holes', whose masses depend strongly on the functional, and whose real carriers often hop as small polarons."}}, "run_times": {"this_property": ["r²SCAN single point with band energies, 5 runs (20 atoms, 108 k-points, spin-polarised): from 61 s (bands at 240 k-points) to 82 s (bands at 320 k-points) on 16 vCPUs, summing to 5.8 min.", "BoltzTraP2, band interpolation and Boltzmann transport (20 atoms, 10 bands, 352 irreducible k-points): 6 s on 4 vCPUs (Intel Xeon).", "Together these used 94 vCPU-minutes."]}}